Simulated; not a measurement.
{"step": "AlH3(N(CH3)3)* → AlH3* + N(CH3)3*", "covered_by": "acac*, 4 in the cell, or 2.2 a nm²", "abbreviations": {"acac": "acetylacetonate, C5H7O2"}, "face": "θ-CuAl₂(001)", "about": "Part of a network of reactions for the thermal atomic layer deposition of CuAl2 on itself. The slab was cut from the crystal at rev-vdW-DF2's lattice (a = 6.044, c = 4.870 Å), and is 7.1 Å thick, with its lowest 55% of atoms held and Al outermost. In rev-vdW-DF2 it had the lowest surface energy of 29 endings of 9 low-index faces that aren't polar, each in its smallest cell, at chemical potentials midway between those of the film's equilibria with its two neighbouring solids. In rev-vdW-DF2's tests of this slab with Cl, CO and an adatom, a finer k-mesh than the energies' moved an energy of adsorption by up to 0.07 eV (5.8%), a wider cell (where the site was the same) by 0.02 eV (1.8%), and more held layers by 0.10 eV (8.0%), where the percentages are of those energies' mean size. The film is taken to be this form of the crystal, though it may grow in another, or be amorphous.", "method": "Plane-wave PAW DFT in our DFT code. rev-vdW-DF2 made the structures and vibrations, from starts that learned potentials proposed, and r²SCAN+rVV10, optB88-vdW and RPBE are single points on those structures. optB88-vdW is close kin to rev-vdW-DF2, so their agreement shows little. RPBE has no dispersion, so it binds large fragments too weakly, to the slab and to each other. A star marks what is adsorbed. Energies are electronic, with no zero-point energy unless they say so. PET-MAD ran with D3 dispersion. The slab is Al80Cu30, with its lowest 60 atoms held, in a cell of 1.83 nm² by 27.5 Å, with a dipole correction. Its k-mesh is 2×2 shifted for structures and 3×3 for energies, which are extrapolated from a Gaussian smearing of 0.2 eV. Each energy had a search for lower electronic states. rev-vdW-DF2's also tested for a magnet, and the other methods have spin only where it found one. In a bond or a structure the slab's atoms are marked (s) and the layer's (l), and z is from the slab's highest atom under the layer alone. Atoms count as bonded within 1.22 times the sum of their covalent radii plus 0.1 Å, and hollows of different stacking aren't told apart. Wavenumbers are with the slab held still, so by the reduced mass the stretch of a bond to one of its atoms is too low, by up to about half where that atom is much the lighter. The layer is held still too, so the stretch of a heavy atom's bond to one of its light atoms can be several times too low. The layer's copies are spectators, and whatever the equation names is added to them. Every structure has that same count, which stay whole on the slab but are arranged anew, and its energy is taken against the layer alone, as its own search arranged it, which needn't be the lowest way. What is added can squeeze the spectators into the rest of a small cell, which can cost more than on a wide face at this coverage. Only a metal atom that is added, bare or in a complex, may bond to spectators, and not if one of its ligands is their like. Any other bond to one counts as another species, and so as another step. Whether such a layer would form, or last at a process's temperature, isn't tested here. Each reactant and product is at its lowest found, in a cell of its own with the whole layer. But AlH3(N(CH3)3)* was sought by landing the free molecule, so a lower form may lie behind a barrier. A path may pass through such a form, and the values still count from the given one.", "the_layer_alone_in_rev-vdW-DF2": {"copies_by_their_bonds": {"C to 1 Al; O to 1 Al; O to 2 Al": 4}}, "search": "The learned potential PET-MAD began 18 scans and 40 guesses with the bonds half made, tried tops in 80 further arrangements of the spectators, and refined the lowest. DFT tried 2 of its lowest paths, and a lower one may exist. Moves between sites, of the spectators too, are taken to be faster than the step.", "known_errors": ["Against 15 barriers of small molecules on Ru, Rh, Ir and NiAl, derived from measurements (three are those of functionals that match molecular beams, one of them RPBE), the mean absolute error was 0.41 eV (46% of the mean size) in rev-vdW-DF2, 0.50 (55%) in r²SCAN+rVV10, 0.35 (39%) in optB88-vdW and 0.16 (18%) in RPBE. On average rev-vdW-DF2 put the 7 from the gas 0.56 eV (77%) too low, the 5 splittings on the surface 0.29 eV (31%) too low and the 3 recombinations 0.28 eV (22%) too high. In rev-vdW-DF2, 29 differences between them of over 0.2 eV (0.87 on average) were 58% off, and 86% had the right sign. So rev-vdW-DF2 missed our pass mark (0.2 eV and 25%, with differences under 50% off and 85% right in sign). RPBE met it. Trends between faces are barely tested. No measured case had a halogen, a precursor or a large ligand, or was on Mo or a silicide.", "In all 26 whole reactions that were checked against tabulated enthalpies (of metal halides, carbonyls and RuO₄), all four methods put the way from the gaseous precursor to the film too far uphill, by a mean 1.6 to 1.9 eV a molecule (47% to 57% of the mean size). Their spread doesn't show this error, and how it's shared among the steps is unknown.", "That check is of clean faces. Among spectators only two values were checked, water's binding among O on Ru and CO's barrier to burning among O on Rh (with 0.44 of a layer, against the measured 0.5), and the mean absolute error was 0.18 eV (20% of the mean size) in rev-vdW-DF2, 0.33 (37%) in r²SCAN+rVV10, 0.18 (21%) in optB88-vdW and 0.27 (30%) in RPBE. These are too few for a pass.", "A lower arrangement may exist. A fragment that is no step's reactant has seldom had such a start.", "Of 161 random states and tops on covered faces, a search twice as long from another seed found one lower by over 0.1 eV for 29 (18%), by 1.12 eV at most, and only a higher one for 25. It found one for 1 of the 2 that had none.", "In 14 random cases with no spin in the narrower cells, VASP's r²SCAN+rVV10 gave the saddles' heights over their two ends within 0.008 eV of this program's on average (1.0% of their mean size), and 0.04 eV at worst."], "outcome": "On the lowest proposed path DFT couldn't converge this step's saddle, so the barrier is only an estimate, which may be too high or too low. The top is no stationary point: DFT relaxed it with its reacting coordinates held where PET-MAD's path was highest, and with springs on any other bond within the adsorbate that was about to part. Its distances from the slab were held too, as a first relaxation slid away from that point or was otherwise unsound. ", "top_above_the_reactants_eV": {"clean": {"rev-vdW-DF2": 0.82, "r²SCAN+rVV10": 0.97, "optB88-vdW": 0.81, "RPBE": 0.73}}, "top_above_the_free_molecule_eV": {"clean": {"rev-vdW-DF2": -0.93, "r²SCAN+rVV10": -1.03, "optB88-vdW": -0.91, "RPBE": -0.31}}, "entrance": "PET-MAD pressed the molecule through the layer onto the slab and lifted it off in several ways, and DFT relaxed only the highest point of the lowest one or two, with the height of its centre held and springs that keep its bonds from stretching far, which can raise it. A point whose layer then moved by over 0.8 Å is passed over, so the easiest way in may be lower. It lay 4.1 Å from the slab, and at -0.35 eV against the free molecule in rev-vdW-DF2. So no clear barrier over the gas was seen, but the potential may hide one further in. The layer moved by up to 0.7 Å in that relaxation, so a point further in may lie higher.", "in_rev-vdW-DF2": {"apart": {"AlH3(N(CH3)3)*": "Al to 4 Al and 1 Cu; H to 1 Al (×3)"}, "at_the_top": {"bonds_to_the_slab_Å": {"Al1–Cu(s)": [2.44], "Al1–Al(s)": [2.67, 2.77, 2.82, 2.89], "H15–Al(s)": [1.85], "H16–Al(s)": [1.74], "H17–Al(s)": [1.81]}, "own_bonds_Å": {"C2–N6": 1.45, "N6–C7": 1.46, "N6–C11": 1.45, "Al1–H15": 1.74, "Al1–H16": 1.76, "Al1–H17": 1.79}, "bader_charge_e": -0.87, "bader_charges_e": {"Al1": 1.6, "C2": 0.32, "N6": -0.96, "C7": 0.33, "C11": 0.34}, "work_function_eV": {"the_layer_alone": 3.61, "with_it": 3.43}, "wavenumbers_cm-1": "34i 9 45 58 82 97 198 212 256 286 307 317 380 414 429 485 547 646 829 900 1030 1036 1036 1056 1083 1089 1100 1146 1168 1257 1261 1266 1336 1386 1392 1421 1429 1431 1433 1447 1455 1457 2778 2803 2816 2934 2963 2972 2984 3005 3019", "to_the_nearest_spectators_Å": ["H9–H(l) 2.34", "H10–H(l) 2.34", "H16–O(l) 2.68"]}}, "notes": ["Some of the clean face's values are from a cell of another width.", "In RPBE the reactant lies above the free molecule at this structure, so barriers and rates from that state mean little there."], "notes_on_the_results": {"doubts": ["AlH3(N(CH3)3)*, with the layer, moves an atom of the slab by about 1.1 Å, so it doesn't simply lie on the face as that was cut.", "The top, with the layer, moves an atom of the slab by about 0.81 Å, so it doesn't simply lie on the face as that was cut."]}, "run_times": ["a search for a fragment's layers with the learned potential PET-MAD (250 atoms): 6,349 s on 16 vCPUs (AMD EPYC).", "anneals by molecular dynamics, and relaxations with a learned potential, and not DFT (166 atoms): 135 s on one shared H100.", "relaxations with a learned potential, and not DFT (166 atoms): 4 s on one shared H100.", "rev-vdW-DF2 relaxation of a slab in our DFT code, 5 runs (166 atoms): 133 to 736 s each on 16 vCPUs (AMD EPYC).", "rev-vdW-DF2 single point on a slab in our DFT code, with a search for lower electronic states, 3 runs (166 to 183 atoms): 69 to 275 s each on 16 vCPUs (AMD EPYC).", "a search for a fragment's poses with the learned potential PET-MAD (127 atoms): 2,120 s on 16 vCPUs (Intel Xeon).", "a search for a step's saddles with the learned potential PET-MAD, 2 runs (127 to 183 atoms): 2,275 to 4,579 s each on 16 vCPUs (AMD EPYC).", "a search for a fragment's poses among spectators with the learned potential PET-MAD (183 atoms): 2,307 s on 16 vCPUs (AMD EPYC).", "rev-vdW-DF2 search for a saddle and its ends in our DFT code, with the learned potential PET-MAD choosing the steps (183 atoms): 7,407 s on 16 vCPUs (Intel Xeon).", "r²SCAN+rVV10 single point on a slab in our DFT code, with a search for lower electronic states, 2 runs (166 to 183 atoms): 267 to 971 s each on 16 vCPUs (AMD EPYC, Intel Xeon).", "optB88-vdW single point on a slab in our DFT code, with a search for lower electronic states, 2 runs (166 to 183 atoms): 76 to 169 s each on 16 vCPUs (AMD EPYC, Intel Xeon).", "RPBE single point on a slab in our DFT code, with a search for lower electronic states, 2 runs (166 to 183 atoms): 63 to 187 s each on 16 vCPUs (AMD EPYC, Intel Xeon).", "rev-vdW-DF2 relaxation of a held top in our DFT code, with the learned potential PET-MAD choosing the steps (183 atoms): 825 s on 16 vCPUs (Intel Xeon).", "rev-vdW-DF2 force constants of an adsorbate by finite differences in our DFT code, 3 runs (183 atoms): 980 to 2,994 s each on 16 vCPUs (AMD EPYC, Intel Xeon)."]}